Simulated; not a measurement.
{"formula": "LaGaO3", "space_group": "Pnma", "property": "relaxed structure and ground state", "method": {"name": "r²SCAN", "program": "VASP 6.6.1", "in_general": "The crystal is relaxed with density functional theory in VASP, a plane-wave PAW code, using r²SCAN, a meta-GGA functional, with spin. DFT starts from a learned potential's guess (PET-MAD or PET-OMat) where that lies near the starting structure, and from the starting structure too where the guess goes far. A few collinear magnetic orders are tried wherever a moment survives, and the relaxation keeps the starting symmetry unless such an order lowers it. All this is at 0 K, for perfectly ordered crystals, without zero-point energy, spin–orbit coupling, a Hubbard U or long-range dispersion forces. VASP gives the energies, forces and stresses, and our own optimiser moves the atoms and the cell, with the stress corrected for the finite cutoff."}, "structure": {"cell": {"a": 5.511, "b": 7.793, "c": 5.526}, "sites": [["La", "4c", 0.0225, 0.25, 0.4943], ["Ga", "4a", 0, 0, 0], ["O", "4c", -0.0097, 0.25, 0.9291], ["O", "8d", 0.2244, 0.538, 0.725]], "relaxed_in": "r²SCAN", "starting_structure": "a measured one from the Crystallography Open Database", "before_relaxation": {"space_group": "Pnma", "cell": {"a": 5.49, "b": 7.771, "c": 5.523}, "sites": [["La", "4c", 0.0175, 0.25, 0.4964], ["Ga", "4a", 0, 0, 0], ["O", "4c", 0.005, 0.25, 0.9335], ["O", "8d", 0.219, 0.5371, 0.72]]}}, "values": {"volume_Å3_per_atom": 11.86, "density_g_per_cm3": 7.18, "formation_energy_eV_per_atom": -2.963, "cohesive_energy_eV_per_atom": 6.0, "band_gap_eV": 4.31, "least_direct_gap_eV": 4.43, "magnetic_order": "none"}, "measured": ["Measured at an unlisted temperature: a = 5.490 Å, b = 7.771 Å and c = 5.523 Å (Vasylechko et al., Materials Research Bulletin 35, 333, 2000; COD 1526869). The relaxed volume is 0.7% larger. In the measured cell, the relaxed fractional coordinates put every atom within 0.09 Å of its measured place."], "notes_on_the_results": {"notes": ["Relaxed LaGaO₃: space group Pnma, 20 atoms in the primitive cell, 11.86 Å³ per atom, 7.18 g/cm³", "Neighbours: La has 9 O at 2.41 to 2.96 Å [3 more O at 3.13 to 3.18 Å]. Ga has 6 O (4 at 1.98 and 2 at 1.99 Å) [GaO₆ octahedron]. O1 has 2 Ga at 1.99 Å (157° apart) and 3 La (1 at 2.41, 1 at 2.61 and 1 at 2.96 Å). O2 has 2 Ga at 1.98 Å (159° apart) and 3 La (1 at 2.46, 1 at 2.62 and 1 at 2.81 Å). The shortest La–Ga distance is 3.27 Å, La–La 3.86 Å and Ga–Ga 3.90 Å.", "Formation energy: −2.963 eV per atom, from double hcp La (space group P6_3/mmc), α-Ga (space group Cmce) and O₂ molecules.", "Magnetism: no moments survive from a start with parallel spins.", "Band gap (r²SCAN): 4.31 eV, indirect, from the zone-boundary point k = (0.5, 0, 0.5) to Γ. The least direct gap is 4.43 eV, at Γ. Here k is in the reciprocal axes of the conventional cell."]}, "run_times": {"this_calculation": ["VASP, r²SCAN single point (20 atoms, 24 k-points, spin-polarised, light settings): 15 min on 4 vCPUs (AMD EPYC).", "VASP, r²SCAN single point (20 atoms, 96 k-points): 14 min on 16 vCPUs (AMD EPYC).", "The learned potential PET-OMat, finite-difference Hessian to precondition DFT's relaxation (20 atoms): 13 s on 4 vCPUs (Intel Xeon).", "VASP, r²SCAN relaxation (20 atoms, 24 k-points, 8 steps): 22 min on 16 vCPUs (Intel Xeon).", "VASP, r²SCAN single point with band energies (20 atoms, 36 k-points, bands at 89 k-points): 13 min on 16 vCPUs (AMD EPYC).", "Together these used 14 vCPU-hours."]}}